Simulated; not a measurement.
{"formula": "ZrCl", "space_group": "R-3m", "property": "plasma frequency and Fermi velocity", "method": {"name": "r²SCAN+rVV10", "program": "The DFT code and BoltzTraP2 26.3.1", "known_error": "In our tests on 28 metals, its plasma frequencies missed the measured ones by 13% in the median and were mostly too high, most of all in the magnets Fe and FeSn, at 1.7 and 2.6 times the measured."}, "notes": ["BoltzTraP2 interpolated the bands from 595 irreducible k-points. The sums over the Fermi surface are at 300 K, without spin–orbit coupling. The plasma frequency is Drude's, unscreened. All electrons are taken to have one mean free path λ, which isn't calculated. Correlations that make electrons heavier are left out."], "caution": "Some of these results are doubtful; see the notes after them.", "values": {"plasma_frequency_eV": 1.1, "rms_fermi_velocity_1e5_m_per_s": 1.98, "resistivity_times_mean_free_path_1e-16_ohm_m2": 92.2, "lowest_plasma_frequency_eV": 0.19, "highest_plasma_frequency_eV": 1.34, "resistivity_times_mean_free_path_along_best_axis_1e-16_ohm_m2": 62.9, "resistivity_times_mean_free_path_along_worst_axis_1e-16_ohm_m2": null}, "structure": {"cell": {"a": 3.428, "c": 26.627}, "sites": [["Zr", "6c", 0, 0, 0.1222], ["Cl", "6c", 0, 0, 0.3904]], "relaxed_in": "r²SCAN+rVV10", "starting_structure": "a calculated one from the Materials Project"}, "ground_state": {"method": "r²SCAN+rVV10", "program": "dft", "energy_above_hull_meV_per_atom": 0, "magnetic_order": "none"}, "notes_on_the_results": {"notes": ["The plasma frequency is 1.34 eV in the ab plane and 0.19 along c, with a root mean square of 1.10. On their own k-mesh, these sums have 0.27 states per eV and atom at the Fermi level.", "The resistivity times λ is 62.9 × 10⁻¹⁶ Ω m² in the ab plane and 1300 along c, with a harmonic mean of 92.2. A product of over 999 isn't given as a value, since it is only rough, and the k-mesh's noise can make it far too low.", "A plasma frequency under 0.2 eV may be mostly the k-mesh's noise.", "In this method it has few carriers, whose number rests on a slight overlap of the bands, so these figures are only rough."]}, "run_times": {"this_property": ["r²SCAN+rVV10 single point with band energies, 4 runs (4 atoms, 578 k-points): from 7 s (bands at 88 k-points) to 13 s (bands at 320 k-points) on 4 vCPUs (AMD EPYC), summing to 43 s.", "r²SCAN+rVV10 single point with band energies (4 atoms, 578 k-points, bands at 595 k-points): 9 s on 16 vCPUs (AMD EPYC).", "BoltzTraP2, band interpolation and Boltzmann transport, 3 runs (4 atoms, 2 bands): from 2 s (88 irreducible k-points) to 5 s (595 irreducible k-points) on 4 vCPUs (AMD EPYC), summing to 10 s.", "Together these used 5.9 vCPU-minutes."]}}